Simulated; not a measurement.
{"formula": "BaAg2SnS4", "space_group": "I222", "property": "relaxed structure and ground state", "method": {"name": "LAK", "program": "VASP 6.6.1", "in_general": "The crystal is relaxed with density functional theory in VASP, a plane-wave PAW code, using LAK, a meta-GGA functional, with spin. DFT starts from a learned potential's guess (PET-MAD or PET-OMat) where that lies near the starting structure, and from the starting structure too where the guess goes far. A few collinear magnetic orders are tried wherever a moment survives, and the relaxation keeps the starting symmetry unless such an order lowers it. All this is at 0 K, for perfectly ordered crystals, without zero-point energy, spin–orbit coupling, a Hubbard U or long-range dispersion forces. VASP gives the energies, forces and stresses, and our own optimiser moves the atoms and the cell, with the stress corrected for the finite cutoff."}, "values": {"volume_Å3_per_atom": 26.73, "density_g_per_cm3": 4.66, "formation_energy_eV_per_atom": -0.973, "band_gap_eV": 1.09, "least_direct_gap_eV": 1.75, "magnetic_order": "none"}, "structure": {"cell": {"a": 7.007, "b": 7.341, "c": 8.315}, "sites": [["Ag", "4i", 0, 0, 0.3023], ["Ba", "2b", 0.5, 0, 0], ["Sn", "2d", 0, 0.5, 0], ["S", "8k", 0.2002, 0.3105, 0.1677]], "relaxed_in": "LAK", "starting_structure": "a measured one from the Crystallography Open Database", "before_relaxation": {"space_group": "I222", "cell": {"a": 6.854, "b": 7.127, "c": 8.117}, "sites": [["Ag", "4i", 0, 0, 0.2959], ["Ba", "2b", 0.5, 0, 0], ["Sn", "2d", 0, 0.5, 0], ["S", "8k", 0.2016, 0.3057, 0.1681]]}}, "measured": ["Measured at an unlisted temperature: a = 6.854 Å, b = 7.127 Å and c = 8.117 Å (Teske and Vetter, Zeitschrift für anorganische und allgemeine Chemie 427, 200, 1976; COD 1509717). The relaxed volume is 7.9% larger. In the measured cell, the relaxed fractional coordinates put every atom within 0.06 Å of its measured place."], "notes_on_the_results": {"notes": ["Relaxed BaAg₂SnS₄: space group I222, 8 atoms in the primitive cell, 26.73 Å³ per atom, 4.66 g/cm³", "Neighbours: Ag has 4 S (2 at 2.53 and 2 at 2.90 Å, the nearest two 169° apart) and 1 Ag at 3.29 Å [AgS₄, with angles of 90, 94, 135 and 169°]. Ba has 8 S at 3.40 Å [BaS₈ triangular dodecahedron]. Sn has 4 S at 2.42 Å [SnS₄ tetrahedron]. S has 1 Sn at 2.42 Å, 2 Ag at 2.53 and 2.90 Å and 2 Ba at 3.40 Å. The shortest Ag–Sn distance is 3.87 Å.", "DFT ends in this structure both from the starting structure and from a learned potential's guess.", "Formation energy: −0.973 eV per atom, from fcc Ag (space group Fm-3m), bcc Ba (space group Im-3m), grey Sn (space group Fd-3m) and orthorhombic S₈ (space group Fddd).", "Magnetism: no moments survive from a start with parallel spins.", "Band gap (LAK): 1.09 eV, indirect, from the zone-boundary point k = (0, 0, 1) to Γ. The least direct gap is 1.75 eV, at the zone-boundary point k = (0, 0, 1). Here k is in the reciprocal axes of the conventional cell."]}, "run_times": {"this_calculation": ["VASP, LAK single point, 3 runs (8 atoms): from 2.0 min (3×3×3 k-mesh, spin-polarised, light settings) to 3.5 min (96 k-points) on 4 vCPUs (Intel Xeon), summing to 7.6 min.", "The learned potential PET-OMat, finite-difference Hessian to precondition DFT's relaxation, 2 runs (8 atoms): 8 s each on 4 vCPUs (Intel Xeon).", "VASP, LAK relaxation, 2 runs (8 atoms): 5.0 min (3×3×3 k-mesh, 4 steps) and 7.1 min (16 k-points, 7 steps) on 4 vCPUs (Intel Xeon).", "VASP, LAK single point with band energies (8 atoms, 45 k-points, bands at 59 k-points): 9.2 min on 4 vCPUs (Intel Xeon).", "Together these used 1.9 vCPU-hours."]}}